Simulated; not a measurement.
{"formula": "LiAg2Cl4", "space_group": "Imma", "property": "electric field gradients and quadrupole couplings", "method": {"name": "r²SCAN", "program": "dft", "known_error": "In our tests on 74 crystals, none a known magnet or with a U, 83 quadrupole couplings lay typically 10% from the measured ones, but small ones can be far off, and in four salts with nearly degenerate d orbitals Fe's Mössbauer splittings were mostly 1.6 to 3 times too large."}, "notes": ["The gradients are for atoms at rest. Vzz is the tensor's principal value of largest size. A coupling is the size of eQVzz/h, for the isotope's tabulated quadrupole moment Q (Stone, IAEA, INDC(NDS)-0833, 2021). A site's number counts its element's sites in the structure's order.", "The gradients are those of the magnetic state, whose order, uneven filling of the orbitals or slight distortion can give a site a gradient or an asymmetry that the structure's symmetry forbids. Where it makes a site's atoms differ, the largest is given. An NQR line leaves out the hyperfine field of that order, which would split it.", "The remaining notes are on the crystal's structure and ground state.", "r²SCAN can choose the wrong magnetic order, or give one to a crystal that really has none."], "caution": "The crystal's structure or ground state is in some doubt; see the notes after the results.", "structure": {"cell": {"a": 7.9, "b": 8.124, "c": 9.798}, "sites": [["Li", "4c", 0.25, 0.25, 0.25], ["Ag", "4a", 0, 0, 0], ["Ag", "4e", 0, 0.25, 0.6454], ["Cl", "8h", 0, 0.0347, 0.2495], ["Cl", "8i", 0.228, 0.25, -0.0037]], "relaxed_in": "r²SCAN", "starting_structure": "a calculated one from the Alexandria database"}, "values": {"sites": {"Li": {"Vzz_1e21_V_per_m2": -0.071, "asymmetry": 0.14, "isotope": "7Li", "quadrupole_coupling_size_MHz": 0.068, "highest_NQR_line_MHz": 0.034}, "Ag1": {"Vzz_1e21_V_per_m2": 9.11, "asymmetry": 0.03}, "Ag2": {"Vzz_1e21_V_per_m2": 2.8, "asymmetry": 0.59}, "Cl1": {"Vzz_1e21_V_per_m2": 11.9, "asymmetry": 0.66, "Vzz_axis": "at 13° to its shortest bond (to Ag)", "isotope": "35Cl", "quadrupole_coupling_size_MHz": 23.5, "highest_NQR_line_MHz": 12.6}, "Cl2": {"Vzz_1e21_V_per_m2": -6.55, "asymmetry": 0.68, "Vzz_axis": "at 19° to its shortest bond (to Li)", "isotope": "35Cl", "quadrupole_coupling_size_MHz": 12.9, "highest_NQR_line_MHz": 6.95}}}, "ground_state": {"method": "r²SCAN", "program": "dft", "energy_above_hull_meV_per_atom": 31, "magnetic_order": "antiferromagnetic"}, "notes_on_the_results": {"notes": ["By Löwdin's projections, Cl1's p orbital along the axis of Vzz holds 1.72 electrons, and the two across it 1.92 each on average; Cl2's p orbital along the axis of Vzz holds 1.93 electrons, and the two across it 1.84 each on average. These counts move charge from anions to cations, so they compare only between sites with like neighbours, and to about 0.03 electron. In our tests an imbalance of under 0.2 electron followed the gradient poorly.", "The remaining notes are on the crystal's structure and ground state.", "Without a U, the gap in r²SCAN of a compound with moments on an open d shell can be several times too narrow."]}, "run_times": {"this_property": ["r²SCAN single point with electric field gradients (28 atoms, 144 k-points, spin-polarised): 21 s on 16 vCPUs (AMD EPYC).", "r²SCAN single point (28 atoms, 144 k-points, spin-polarised): 85 s on 16 vCPUs (Intel Xeon).", "Together these used 28 vCPU-minutes."]}}